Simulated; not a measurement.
{"material": "amorphous Ta₅₂Al₂₅La₂₃ oxide", "family": "optical oxide films and glasses", "design": {"base": "Ta", "second": "La", "second_percent": 23, "third": "Al", "third_percent": 25, "fourth": null, "fourth_percent": 0}, "nominal_atomic_percent": {"Al": 8.28, "La": 7.62, "O": 66.89, "Ta": 17.22}, "method": "The learned potential PET-MAD-S 1.6 cooled 6 melts of about 101 atoms (starting temperature 4200 to 4400 K) at 92 to 98 K/ps, with its pressure corrected to DFT's, to 45% of their starting temperature, and then to 300 K in a few ps. r²SCAN+rVV10 then relaxed each glass's atoms and volume at 0 K. Springs kept the hot anions from pairing. So fast a quench leaves more disorder than a real glass has, and the composition may really crystallise or unmix. VASP then calculated the cells in r²SCAN+rVV10 at one k-point, without spin. A cell counts as relaxed if no force is over 0.15 eV/Å. A learned potential proposes how the ions follow a strain or a field, and directions in which it slides are pinned. That can leave one cell's modulus a fifth too high. The moduli are Voigt's averages, an upper bound. Neighbours are counted within 1.32 times the cation's usual distance to its three nearest anions, and their means are over the cations. The mean bond length averages each kind of bond's median. The formation energy is from the elements' crystals and molecules, whose runs had their own cutoff and k-meshes, with no correction. The electrons' responses are plain r²SCAN's. The spectrum is of independent electrons on a finer mesh, with the empty bands raised by HSE06's shift. Tauc's line is fitted where α is 30,000 to 200,000 per cm, and no gap is given where it ends well below the cells' lowest transitions. The index is at 633 nm, from ε∞ in a finite field, with that spectrum's dispersion.", "check_against_measurements": {"summary": "Against measurements on dense films and bulk glasses of oxides and oxynitrides, this method's mean error, and its root-mean-square error in a change, were: density 1% low and 5% (45 cases); Young's modulus 18% low and 21% (29 cases); index 1% high and 3% (34 cases); dielectric constant κ 3% low and 37% (76 cases); Tauc gap 13% low and 23% (31 cases, and 1 with no value). Over amorphous materials of all sorts, they were 1% high and 2% for 50 bond lengths, and 1% high and 13% for 53 coordination numbers. No formation energy or thermal conductivity was compared.", "properties": {"density": {"bar": "met", "least_change_taken_as_resolved": "12%"}, "Young's modulus": {"bar": "missed, with an error in a change of 21% (23% among films), against a bar of 11% and 64% for predicting no change", "least_change_taken_as_resolved": "26%"}, "refractive index": {"bar": "missed, with an error in a change of 4.1% among films, against a bar of 3.5% and 19% for predicting no change", "least_change_taken_as_resolved": "7%"}, "dielectric constant κ": {"bar": "missed, with an error in a change of 37% (45% among films), against a bar of 15% and 90% for predicting no change", "least_change_taken_as_resolved": "57%"}, "Tauc gap": {"bar": "missed, with an error in a change of 23%, against a bar of 9% and 39% for predicting no change", "least_change_taken_as_resolved": "26%"}, "mean bond length": {"bar": "missed, with an error in a change of 2.7% among films, against a bar of 2% and 22% for predicting no change", "least_change_taken_as_resolved": "4%"}, "mean coordination number": {"bar": "missed, with an error in a change of 13% (15% among films), against a bar of 10% and 69% for predicting no change", "least_change_taken_as_resolved": "17%"}}}, "density_g_per_cm3": {"mean": 6.597, "standard_error": 0.068, "cells": 6}, "youngs_modulus_gpa": {"mean": 91.81, "standard_error": 3.633, "cells": 6}, "refractive_index": {"mean": 1.992, "standard_error": 0.014, "cells": 4}, "static_dielectric_constant": {"mean": 17.145, "standard_error": 0.925, "cells": 4}, "tauc_gap_ev": {"mean": 4.974, "standard_error": 0.071, "cells": 4}, "mean_coordination": {"mean": 5.765, "standard_error": 0.047, "cells": 6}, "mean_bond_length_angstrom": {"mean": 2.105, "standard_error": 0.003, "cells": 6}, "formation_energy_ev_per_atom": {"mean": -3.265, "standard_error": 0.006, "cells": 6}, "reuss_lower_bound_on_youngs_modulus_gpa": 80.435, "neighbours": {"Al": {"O": {"number": 4.28, "median_distance_angstrom": 1.773}}, "La": {"O": {"number": 7.783, "median_distance_angstrom": 2.539}}, "O": {"Al": {"number": 0.53, "median_distance_angstrom": 1.773}, "La": {"number": 0.886, "median_distance_angstrom": 2.539}, "Ta": {"number": 1.438, "median_distance_angstrom": 1.96}}, "Ta": {"O": {"number": 5.587, "median_distance_angstrom": 1.96}}}, "spectrum": {"note": "Near and below the gap it includes the defect states that so fast a quench leaves.", "photon_energy_ev": [4.0, 4.5, 5.0, 5.5, 6.0, 6.5, 7.0, 7.5, 8.0], "epsilon_2": [0.0, 0.0, 0.054, 0.463, 1.734, 3.299, 4.325, 4.62, 4.343]}, "notes_on_the_results": {"remarks": ["HSE06's highest filled and lowest empty levels at Γ, which may be a defect's, lie 4.78, 4.74, 4.82, 4.88 eV apart in the cells. It puts the six levels on each side of the gap 1.08 eV further apart, on average, than r²SCAN does.", "Tauc's line is fitted to the cells' mean r²SCAN spectrum of independent electrons, raised by that much, where α is 30,000 to 200,000 cm⁻¹. α first reaches 10,000 cm⁻¹ at 5.10 eV and 100,000 cm⁻¹ at 5.75 eV.", "The cells' own indices are 2.013, 2.017, 1.980, 1.957, and those cells' mean density is 6.655 g/cm³."]}, "run_times": ["melt and quench on the learned potential PET-MAD-S 1.6 (with VASP's single points, to correct its pressure), 6 runs (97 to 103 atoms): 9,987 to 12,573 s each on 4 vCPUs (AMD EPYC).", "r²SCAN+rVV10 relaxation in VASP, 6 runs (97 to 103 atoms): 736 to 4,932 s each on 16 vCPUs (AMD EPYC).", "r²SCAN response to a field in VASP, 4 runs (97 to 103 atoms): 1,319 to 4,199 s each on 16 vCPUs (AMD EPYC, Intel Xeon).", "r²SCAN response to a field in VASP (again, by damped steps, as the Born charges had missed their sum rule) (97 atoms): 3,739 s on 16 vCPUs (AMD EPYC).", "r²SCAN+rVV10 force constants in VASP, 4 runs (97 to 103 atoms): 687 to 976 s each on 16 vCPUs (AMD EPYC, Intel Xeon).", "r²SCAN+rVV10 elastic constants in VASP, 6 runs (97 to 103 atoms): 1,034 to 3,393 s each on 16 vCPUs (AMD EPYC, Intel Xeon).", "HSE06 levels in VASP, 4 runs (97 to 103 atoms): 215 to 489 s each on 16 vCPUs (AMD EPYC, Intel Xeon).", "r²SCAN optical spectrum in VASP, 4 runs (97 to 103 atoms): 579 to 1,358 s each on 16 vCPUs (AMD EPYC, Intel Xeon)."]}